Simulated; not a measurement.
{"formula": "Eu3Ti2O5", "space_group": "Immm", "property": "band gap", "method": {"name": "HSE06, without phonons or spin–orbit coupling", "program": "dft", "known_error": "In our tests HSE06 left no gap in two magnets that are measured to have one of about 1 eV or more."}, "notes": ["The calculation keeps the crystal's symmetry, so it could miss a gap that needs orbitals or charges to order, or atoms to pair.", "The remaining notes are on the crystal's structure and ground state.", "r²SCAN puts Eu's filled 4f levels too high, which narrows the gap of a compound of divalent Eu or closes it, and its volume can be 5% too small.", "r²SCAN+U can choose the wrong magnetic order, or give one to a crystal that really has none."], "caution": "The crystal's structure or ground state is in some doubt; see the notes after the results.", "structure": {"cell": {"a": 3.549, "b": 3.95, "c": 20.474}, "sites": [["Eu", "2a", 0, 0, 0], ["Eu", "4i", 0, 0, 0.1864], ["Ti", "4i", 0, 0, 0.4029], ["O", "2c", 0.5, 0.5, 0], ["O", "4i", 0, 0, 0.3062], ["O", "4j", 0.5, 0, 0.0959]], "relaxed_in": "r²SCAN+U (U = 1.4 eV on Ti)", "starting_structure": "a calculated one from the Open Quantum Materials Database"}, "values": {"band_gap_eV": 0.0, "sizes_of_the_largest_moments_within_atomic_spheres_μB": {"Eu": 6.78, "Ti": 0.15}}, "ground_state": {"method": "r²SCAN+U", "program": "dft", "energy_above_hull_meV_per_atom": 40, "band_gap_eV": 0.0, "magnetic_order": "ferromagnetic"}, "notes_on_the_results": {"notes": ["Neither spin has a gap at the Fermi level in HSE06.", "The remaining notes are on the crystal's structure and ground state.", "The lowest calculated mixture of competing phases rests on the fitted energy of Ti, with which that metal's compounds are usually off by 0.1 eV for each of its atoms, and seldom by over 0.3. Alloys and other metal-rich compounds of Ti are left out in r²SCAN+U, and one of them might lower the mixture.", "The crystal comes out as a metal with its U, which suits insulators: a U favours moments, and an order of charges or orbitals that would open a gap can be missed."]}, "run_times": {"this_property": ["HSE06 single point with band energies, 2 runs (10 atoms, 144 k-points, bands at 10 k-points, spin-polarised): 70 s to 3.2 min each on 16 vCPUs (Intel Xeon).", "PBEsol+U single point, 2 runs (10 atoms, 25 k-points, spin-polarised): 8 s each on 4 vCPUs (Intel Xeon).", "PBEsol+U search for the lowest filling of the orbitals (10 atoms, 25 k-points, spin-polarised, light settings): 39 s on 4 vCPUs (Intel Xeon).", "Together these used 74 vCPU-minutes."]}}